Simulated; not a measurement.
{"formula": "HgCdTe2", "space_group": "Cm", "property": "large polarons", "method": {"name": "r²SCAN+rVV10, by Fröhlich's model and Feynman's solution of it, from the band masses, the Born charges and the vibrations at Γ, with the response to a field in r²SCAN", "program": "dft", "known_error": "In our tests on six simple semiconductors and halides, the electrons' coupling lay within 20% of the value that follows from measurements in five (listed by Devreese, arXiv:cond-mat/0004497) and was half of it in CuCl (whose measured phonon we took from memory), and holes, edges of d or f bands and compounds of Pb, Bi or Po weren't tested."}, "notes": ["Spin–orbit coupling is left out. Where the edge is made of the p, d or f levels of Hg or Te, it can change a mass severalfold, and the other values change with the mass.", "Masses are in electron masses, at the polar phonons' energy from each band edge, and α is the Fröhlich coupling. The model leaves out short-range forces, which can trap a carrier whatever its α.", "The remaining notes are on the crystal's structure and ground state.", "The ground state's two gaps alone don't show whether spin–orbit coupling has inverted the bands.", "With spin–orbit coupling a gap in r²SCAN+rVV10 is usually too narrow, unless the bands are inverted, so it needn't be nearer the real one than the gap without."], "caution": "Some of these results are doubtful; see the notes after them.", "values": {"electron_frohlich_coupling": null, "electron_polaron_binding_meV": null, "electron_polaron_mass_m_e": null, "hole_frohlich_coupling": null, "hole_polaron_binding_meV": null, "hole_polaron_mass_m_e": null, "mean_longitudinal_polar_phonon_meV": null}, "structure": {"cell": {"a": 15.299, "b": 4.614, "c": 7.979, "beta": 100.05}, "sites": [["Hg", "2a", 0, 0, 0], ["Hg", "2a", 0.25, 0, 0.7497], ["Cd", "2a", 0.5001, 0, 0.4996], ["Cd", "2a", 0.7501, 0, 0.2491], ["Te", "2a", 0.1878, 0, 0.0629], ["Te", "2a", 0.4376, 0, 0.812], ["Te", "2a", 0.6872, 0, 0.5613], ["Te", "2a", 0.9374, 0, 0.3134]], "relaxed_in": "r²SCAN+rVV10", "starting_structure": "a calculated one from the Alexandria database"}, "ground_state": {"method": "r²SCAN+rVV10", "program": "dft", "energy_above_hull_meV_per_atom": 5, "magnetic_order": "none"}, "notes_on_the_results": {"notes": ["A polar vibration is so soft that the coupling depends on small errors in the forces. The lowest polar one lies at 17 cm⁻¹, and its kinetic energy is 72% Hg and 27% Te. Adding (2.5 meV)² to the square of each vibration's energy changes the coupling by more than our limit of 8%.", "ε∞ is 10.69 and ε₀ is 16.2, and 1/ε∞ − 1/ε₀, as a mean over directions, is 0.0318. The longitudinal polar modes that screen most lie between 4 and 19 meV. One mean stands for them only roughly. Of all this, only ε∞ counts as a value.", "Electrons, at Γ: the conductivity mass is 0.030, and α uses ⟨√m⟩² = 0.030. Summed over the polar modes, α is 0.18, and with a mean phonon of 14 meV the length √(ħ/2mω) is 93.1 Å. The polaron is bound by 2.6 meV, and its mass is 0.031. None of these numbers for the electrons counts as a value, since they rest on that soft vibration.", "Holes, at Γ: the conductivity mass is 0.50, and α uses ⟨√m⟩² = 0.41, over 3 bands. Summed over the polar modes, α is 0.64, and with a mean phonon of 14 meV the length √(ħ/2mω) is 25.5 Å. The polaron is bound by 9.4 meV, and its mass is 0.57. By direction and band, the masses run from about 0.030 to 1.8 or more, so one mass stands for them only roughly. None of these numbers for the holes counts as a value, since they rest on that soft vibration.", "The lowest vibration at Γ, at 17 cm⁻¹, is too near zero to tell whether the crystal would distort.", "With so narrow a calculated gap, ε∞ and a light band's mass can be far off, and the polarons' values with them.", "The remaining notes are on the crystal's structure and ground state.", "In r²SCAN+rVV10, a gap as narrow as this crystal's is often half the real one, or less."]}, "run_times": {"this_property": ["r²SCAN+rVV10 finite-difference Γ-point phonons with their ground state (8 atoms, 128 k-points): 3.8 min on 16 vCPUs (AMD EPYC).", "r²SCAN DFPT permittivity and Born charges with their ground state (8 atoms, 128 k-points, 507-point k-mesh for the density and further k-points of its own for the field's response): 1.9 min on 16 vCPUs (AMD EPYC).", "r²SCAN+rVV10 single point with band energies (8 atoms, 80 k-points, bands at 105 k-points): 16 s on 16 vCPUs (AMD EPYC).", "Together these used 95 vCPU-minutes."]}}